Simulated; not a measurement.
{"formula": "Ag2ZnGeTe4", "space_group": "I-4", "property": "surface energy and band edges", "of": {"face": "(1 0 1)", "terminations": ["half a plane of Ag, with Te at 0.80 Å and Zn at 1.40 Å beneath it as cut", "half a plane of Ag, with Te at 0.71 Å, Ag at 1.40 Å, Te at 2.21 Å and Ge at 2.80 Å beneath it as cut"]}, "method": {"name": "r²SCAN+rVV10 on a slab", "program": "dft"}, "notes": ["The cut leaves half of one plane on each side, and a face that ends in a whole plane can have very different values.", "The cut breaks 7.0 Ag–Te (2.75 to 2.78 Å) and 2.3 Zn–Te (2.63 Å) bonds per nm², for the two new faces together.", "The slab's two sides differ, so its energy and stress are their means, and any pair of numbers is in the order of the terminations.", "The slab is bare and stoichiometric. A learned potential (PET-OMat) chose its cut.", "The values leave out spin–orbit coupling.", "The remaining notes are on the crystal's structure and ground state.", "The ground state's two gaps alone don't show whether spin–orbit coupling has inverted the bands.", "r²SCAN+rVV10 puts Cu's and Ag's filled d levels too high, so such a compound's gap is typically 0.6 to 1.1 eV too narrow, and can close.", "With spin–orbit coupling a gap in r²SCAN+rVV10 is usually too narrow, unless the bands are inverted, so it needn't be nearer the real one than the gap without."], "caution": "Some of these results are doubtful; see the notes after them.", "values": {"mean_surface_energy_J_per_m2": null, "ionisation_energy_eV": null, "electron_affinity_eV": null}, "structure": {"cell": {"a": 6.319, "c": 12.005}, "sites": [["Ag", "2a", 0, 0, 0], ["Ag", "2c", 0, 0.5, 0.25], ["Zn", "2b", 0, 0, 0.5], ["Ge", "2d", 0, 0.5, 0.75], ["Te", "8g", 0.2305, 0.2534, 0.6242]], "relaxed_in": "r²SCAN+rVV10", "starting_structure": "a calculated one, made by putting other elements into a structure from the Materials Project or the Crystallography Open Database and relaxing it with the learned potential PET-OMat", "slab": {"atoms": 64, "thickness_A": 22.4, "surface_cell": {"a": 7.48, "b": 11.66, "gamma": 100.6}}}, "ground_state": {"method": "r²SCAN+rVV10", "program": "dft", "energy_above_hull_meV_per_atom": 0, "magnetic_order": "none"}, "notes_on_the_results": {"notes": ["As cut, the slab seems to have an electric field inside, from a polar cut or from charge that passes between its sides, and it wasn't relaxed. Another termination of this face needn't have one. Such a field tilts a slab's levels, and makes its energy depend on its thickness. So its figures are unreliable, and none is given as a value."], "on_the_method": {"known_error": "None applies, since it gives no value."}}, "run_times": {"this_property": ["The learned potential PET-OMat, first guess at the structure, which DFT may not use (8 atoms): 9 s on 4 vCPUs (Intel Xeon).", "The learned potential PET-OMat, screening and relaxations of candidate slabs, 4 runs (at most 128 atoms): from 56 s (1 face) to 5.7 min (14 faces) on 16 vCPUs (AMD EPYC), summing to 10 min.", "r²SCAN+rVV10 single point, 33 runs: from 12 s (16 atoms, 96 k-points) to 4.7 min (64 atoms, 40 k-points, cell with vacuum) on 16 vCPUs (AMD EPYC), summing to 57 min.", "r²SCAN+rVV10 single point, 6 runs: from 18 s (8 atoms, 140 k-points) to 3.0 min (8 atoms, 1,064 k-points) on 4 vCPUs, summing to 9.7 min.", "r²SCAN+rVV10 single point (16 atoms, 539 k-points): 9 s on one H100 GPU.", "r²SCAN+rVV10 relaxation in a fixed cell, 9 runs (cell with vacuum): from 53 s (24 atoms, 9 k-points, 9 steps) to 4.0 min (80 atoms, 6 k-points, 8 steps) on 16 vCPUs (AMD EPYC), summing to 17 min.", "r²SCAN+rVV10 single point with band energies, 3 runs (cell with vacuum): from 2.3 min (40 atoms, 16 k-points, bands at 20 k-points) to 5.2 min (80 atoms, 12 k-points, bands at 14 k-points) on 16 vCPUs (AMD EPYC), summing to 10 min.", "r²SCAN+rVV10 single point with band energies (8 atoms, 75 k-points, bands at 1 k-point): 12 s on 4 vCPUs (AMD EPYC).", "HSE06 single point with band energies (8 atoms, 75 k-points, bands at 1 k-point): 32 s on 16 vCPUs (AMD EPYC).", "HSE06 single point, 3 runs: from 39 s (8 atoms, 75 k-points) to 17 min (24 atoms, 6 k-points, cell with vacuum) on 16 vCPUs (AMD EPYC), summing to 33 min.", "HSE06 single point (48 atoms, 4 k-points, cell with vacuum): 35 min on 32 vCPUs (AMD EPYC).", "Together these used 54 vCPU-hours and 9 s of an H100.", "These runs were for 9 cuts of its faces together."]}}